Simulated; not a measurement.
{"formula": "C9H12OS5", "space_group": "P-1", "property": "spin–orbit splittings at the band edges", "method": {"name": "r²SCAN with spin–orbit coupling", "program": "dft", "known_error": "In our tests on 11 semiconductors with no atom heavier than tellurium, r²SCAN's split-off energies were typically 5% under the measured ones (in Carrier and Wei, arXiv:cond-mat/0403409), while its gaps are usually too narrow, and its spin splittings have had only one test against measurement (Sakano et al., arXiv:1205.3005)."}, "notes": ["The bands, and so the gap, were made self-consistent with spin–orbit coupling, with no atom moved.", "The crystal has an inversion, which with time reversal keeps every level twofold, so no band's spins are split.", "Coordinates of k are in the reciprocal axes of the conventional cell.", "The remaining notes are on the crystal's structure and ground state.", "In a crystal of molecules, the gap in r²SCAN+rVV10 was typically 35 to 45% narrower than by G₀W₀ in our tests."], "structure": {"cell": {"a": 8.248, "b": 8.619, "c": 9.791, "alpha": 98.38, "beta": 106.61, "gamma": 113.12}, "sites": [["C", "2i", 0.017, 0.3284, 0.1303], ["C", "2i", 0.1125, 0.9875, 0.3073], ["C", "2i", 0.1806, 0.7677, 0.871], ["C", "2i", 0.2136, 0.8801, 0.3457], ["C", "2i", 0.2248, 0.3266, 0.8599], ["C", "2i", 0.2218, 0.3064, 0.0103], ["C", "2i", 0.3308, 0.6878, 0.4917], ["C", "2i", 0.341, 0.8608, 0.2925], ["C", "2i", 0.4072, 0.9381, 0.1802], ["H", "2i", 0.051, 0.4645, 0.1274], ["H", "2i", 0.1194, 0.335, 0.2349], ["H", "2i", 0.1229, 0.0235, 0.2069], ["H", "2i", 0.1487, 0.4007, 0.8211], ["H", "2i", 0.1731, 0.1082, 0.3992], ["H", "2i", 0.188, 0.7006, 0.7707], ["H", "2i", 0.2133, 0.9032, 0.8696], ["H", "2i", 0.2853, 0.2212, 0.0447], ["H", "2i", 0.3074, 0.4374, 0.092], ["H", "2i", 0.3349, 1.0133, 0.1387], ["H", "2i", 0.3719, 0.4018, 0.8703], ["H", "2i", 0.4403, 0.9725, 0.7689], ["O", "2i", 0.0318, 0.2359, 0.006], ["S", "2i", 0.1358, 0.1246, 0.7143], ["S", "2i", 0.1671, 0.7692, 0.4763], ["S", "2i", 0.3747, 0.7737, 0.0204], ["S", "2i", 0.3699, 0.5762, 0.6104], ["S", "2i", 0.4442, 0.7354, 0.3683]], "relaxed_in": "r²SCAN+rVV10", "starting_structure": "a measured one from the Crystallography Open Database"}, "values": {"r²SCAN_gap_without_the_coupling_eV": 2.26, "r²SCAN_gap_with_the_coupling_eV": 2.26, "valence_top_at": "Γ", "conduction_bottom_at": "zone-boundary point k = (0.5, −0.5, 0)", "valence_spin_splitting_meV": 0, "valence_spin_splitting_coefficient_α_eV_Å": 0, "conduction_spin_splitting_meV": 0, "conduction_spin_splitting_coefficient_α_eV_Å": 0}, "ground_state": {"method": "r²SCAN+rVV10", "program": "dft", "energy_above_hull_meV_per_atom": 168, "magnetic_order": "none"}, "notes_on_the_results": {"notes": ["Without the coupling, neither edge is a threefold level that lies clear of the other bands, so no split-off energy is given.", "The remaining notes are on the crystal's structure and ground state.", "Its volume ends 6% smaller than in the measured structure from which it began. The calculation leaves out thermal and zero-point expansion."]}, "run_times": {"this_property": ["r²SCAN single point, 2 runs (54 atoms): 9 s (3×3×3 k-mesh) and 14 s (72 k-points) on 16 vCPUs (AMD EPYC).", "r²SCAN single point with band energies, 3 runs (54 atoms, 3×3×3 k-mesh): from 9 s (bands at 15 k-points) to 44 s (bands at 44 k-points) on 16 vCPUs, summing to 80 s.", "r²SCAN+SOC single point with band energies (54 atoms, 3×3×3 k-mesh, with a search for the band edges over many further k-points): 28 s on 16 vCPUs (AMD EPYC).", "Together these used 35 vCPU-minutes."]}}